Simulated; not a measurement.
{"what": "the O 1s and C 1s XPS lines at a defect", "defect": "interstitial H", "place": "1.8 Å into the amorphous SiO₂ from interface 1, 4H-SiC(1-100) under SiO₂", "stack": "SiO₂ on 4H-SiC(1-100)", "series": ["XPS lines: interstitial H in a stack of SiO₂ on 4H-SiC(1-100), by its depth at interface 1, 4H-SiC(1-100) under SiO₂"], "model": "The clean cell has 265 atoms and is 12.3 × 10.1 Å in the plane. It repeats 13 Å of 4H-SiC and 12 Å of amorphous SiO₂, with no vacuum. In the plane the 4H-SiC has r²SCAN's lattice constant (a = 3.078 Å). The film is one small, fully bonded network of about 2.2 g/cm³, which stands in for the glass. Interface 1 has seven Si–O, four C–Si and three C–O bonds to the film. Interface 2 has seven Si–O, five C–Si and two C–O bonds to the film. The cell is one of 48 networks that were annealed by switching bonds under a model of springs, with four H atoms on chosen sorts of site. The learned potential PET-MAD relaxed the lowest, and r²SCAN chose among eight for a low energy, a clean gap, a small field in the channel and a usual density. The cell was aged until 47 anneals and pushes with PET-MAD proposed nothing that r²SCAN put 0.01 eV lower. r²SCAN then relaxed its atoms and its period. A real interface has many local structures, and this is only one.", "method": "XPS binding energies by ΔSCF in VASP 6.6.1, with plane waves to 420 eV and PAW potentials, in the screened hybrid HSE06, the meta-GGA r²SCAN and the GGA PBEsol, each self-consistent. A binding energy is the total energy with one core electron taken from one atom, less the ground state's, with the atoms held. The valence electrons relax about the hole. The hole is spherical and has no spin, and the other core electrons are frozen, so there are no multiplets, spin–orbit splittings, satellites or widths. The structures were relaxed beforehand in our DFT code's HSE06. The runs have the one k-point (¼, ¼, ¼). The electron leaves the cell, and the hole's periodic images are removed by this study's own solution of Komsa and Pasquarello's model, with the layers' calculated optical permittivities. That leaves a lone hole at its nearest interface, with the thick layer on each side going on for ever, and with any layer of under 8.5 Å between them as it is. No layer has free carriers. The defect has the lowest form that a search found near its site, from starts that were built by rule or proposed by learned potentials. It's named as it was built, and its bonds show what it became. Only a few of the added and near atoms have a hole. Most near ones were picked for a bond to an added atom or for the largest change of their potential in our DFT code, so they aren't typical. Each charge has the spin that a search for lower electronic states found in our DFT code, and keeps it with the hole. Of the charges that stayed at the defect, those given are up to three that HSE06 has lowest as the Fermi level crosses the gap of 4H-SiC, with the one at its top, and the neutral one of a bare O vacancy. None under −4 was tried, and those over +4 only for some impurities and added protons. The defect's own images are removed by that model too, with static permittivities, and its cell is lined up with the clean stack at the far atoms. The PAW files are C, H, O and Si_GW. VASP's warning from BRMIX comes once, as a charged cell's run starts from neutral atoms' densities, and is harmless there. Where mixing didn't settle, a run went on by direct minimisation, and any error from FEXCP is that first try's.", "known_errors": "Against measurements, this study's HSE06 values (r²SCAN's at metals) were off on average by 0.32 eV (28.4%) in 55 shifts of atoms at interfaces or defects (with the right sign in 50 of the 51 of 0.3 eV or more), 0.33 eV (12.1%) in 16 shifts between layers (with the right sign in 16 of the 16 of 0.3 eV or more) and 0.42 eV (42% of a typical shift of 1 eV) in 38 lines counted from another element's or from a metal's Fermi level. Our marks are 25% with nine right signs in ten for each of the first two groups, and 0.5 eV for the third. By those, the first misses. Without GeO₂'s values, whose miss led us to change Ge's PAW file, the first group was 0.29 eV (26.6%) off, and the first misses. 49 more measured values have no calculated one. A measured peak's assignment to a bonding is itself often inferred, and some were measured on another shell, as Ga's and Ge's 3d. Of the shifts in the first two groups, O's 12 were 0.50 eV (32.1%) off. As a test of the frozen core, HSE06's shifts between gas molecules were set against all-electron ΔSCF in PySCF: O 1s was, on average over 15 shifts, 0.02 eV (1%) off; C 1s was, on average over 6 shifts, 0.09 eV (2%) off, mostly too large. In r²SCAN, a cell of twice the area moved six shifts in three clean stacks by up to 0.04 eV (4% of a shift of 1 eV), and a 4 × 4 mesh of k-points by up to 0.01. A shift between two layers includes this model's interface dipole. Its error can only be judged from the band offsets, which have the functional's own error too. Over this study's defects the size checks average 0.02, 0.03 and 0.07 eV at charges 0, ±1 and ±2 (about 9, 3 and 6% of the initial-state changes), though far-reaching forms have none. At ±3 and ±4, where few have one, the correction for the defect's images averages 0.4 eV (25%). No higher charge has one, so those are the least sure. ", "notes": ["With the defect in charge 0, the H is no atom or hydride, but still a proton on an anion, and each electron beyond charge +1 lies on the stack's own atoms beside it; some of its carriers may lie in one of the stack's own traps, and not on the defect.", "With the defect in charge −1, the H is no atom or hydride, but still a proton on an anion, and each electron beyond charge +1 lies on the stack's own atoms beside it; some of its carriers may lie in one of the stack's own traps, and not on the defect.", "An unpaired electron splits the lines of the atoms that it lies on, and the values are of the mean.", "No value is given where it wasn't run, as r²SCAN's hole had drawn electrons into an empty level. That is so in HSE06 for C155 in charge 0.", "No value is given where the hole pulls an empty level under the filled ones, and draws electrons into it, which sudden photoemission need not do. That is so in r²SCAN and PBEsol for C155 in charge 0."], "conventions": "A shift is positive where the binding energy is higher, and counts from a layer's mean line in the clean stack: O 1s from that of the amorphous SiO₂ and C 1s from that of the 4H-SiC. A mean line is that of the layer's regular inner atoms, with their mean initial state and the mean screening of up to three of them. A shift's initial-state part is that of the core's Kohn–Sham level in the ground state, and its final-state part is the rest, which comes from how the hole is screened. Each binding energy is calculated as a difference from the same line in a gas, and put on an absolute scale by the measured O 1s at 539.9 eV in H₂O (as given in Huang, J. Chem. Theory Comput., 20, 7990, 2024) and C 1s at 290.91 eV in CH₄ (as given in Huang, J. Chem. Theory Comput., 20, 7990, 2024). A shift uses no measured value. The valence edge of 4H-SiC is its bulk's, at the layer's middle in the clean stack, in each functional's own bands, and a crystal's includes spin–orbit coupling. Its distance from this cell's last filled level is our DFT code's, with r²SCAN's for PBEsol. A measurement from the Fermi level is higher by that level's height over the edge. An IAO charge is an atom's charge in our DFT code's intrinsic atomic orbitals, in HSE06, without the hole. Atoms keep their numbers in the clean stack. A depth counts from the plane that divides two layers, which an interface's own atoms can lie on either side of. Both interfaces are 4H-SiC(1-100) under SiO₂. Added atoms follow the last. A change is an atom's binding energy with the defect, less its own in the clean stack. Places in Å count from the defect's centre, with z across the layers. A size check is what a cell of twice the area, relaxed again, would add to a line's initial-state part, going by the potential at that atom in our DFT code's HSE06. The values don't include it.", "mean_lines_of_the_clean_stack": [{"line": "C 1s", "layer": "4H-SiC", "inner_atoms": 40, "of_which_a_hole_counts_in_the_mean": 1, "shift_eV": "the zero", "C 1s binding energy from the valence edge of 4H-SiC, eV": {"HSE06": 281.51, "r²SCAN": 281.82, "PBEsol": 282.28}, "standard_deviation_of_their_initial_state_shifts_in_PBEsol_eV": 0.06, "slope_of_the_layer's_initial_state_shifts_along_z_in_PBEsol_eV_per_nm": 0.02, "part of the line that is screening by the other layers, in the continuum model, eV": 0.04}, {"line": "O 1s", "layer": "amorphous SiO₂", "inner_atoms": 36, "of_which_a_hole_counts_in_the_mean": 3, "shift_eV": "the zero", "O 1s binding energy from the valence edge of 4H-SiC, eV": {"HSE06": 530.67, "r²SCAN": 531.18, "PBEsol": 531.44}, "standard_deviation_of_their_initial_state_shifts_in_PBEsol_eV": 0.18, "slope_of_the_layer's_initial_state_shifts_along_z_in_PBEsol_eV_per_nm": 0.3, "part of the line that is screening by the other layers, in the continuum model, eV": -0.16}], "the_same_atoms_in_the_clean_stack": [{"atom": "O200", "place": "1.0 Å into the amorphous SiO₂ from interface 1", "bonds_angstrom": {"C155": 1.456, "Si180": 1.669}, "bond_angles_degrees": [119], "iao_charge": -0.66, "O 1s shift, eV": {"HSE06": -0.56, "r²SCAN": -0.59, "PBEsol": -0.55}, "parts_of_PBEsol's_shift_eV": {"initial_state": 0.45, "final_state": -1.0}}, {"atom": "C155", "place": "0.2 Å into the 4H-SiC from interface 1", "bonds_angstrom": {"O200": 1.456, "Si141": 1.878, "Si153": 1.907, "Si137": 1.916}, "iao_charge": -0.59, "C 1s shift, eV": {"HSE06": 1.59, "r²SCAN": 1.6, "PBEsol": 1.54}, "parts_of_PBEsol's_shift_eV": {"initial_state": 1.23, "final_state": 0.31}}], "with_the_defect": [{"charge": "+1", "net_spin_moment_mu_B": 0, "place": "1.3 Å into the amorphous SiO₂ from interface 1", "new_bonds_angstrom": {"O200–H266": 1.0}, "atoms_with_a_hole": [{"atom": "O200", "which": "bonded to the added H", "place": "1.1 Å into the amorphous SiO₂ from interface 1", "bonds_angstrom": {"H266": 0.999, "C155": 1.521, "Si180": 1.844}, "bond_angles_degrees": [107, 111, 116], "iao_charge": -0.51, "O 1s shift, eV": {"HSE06": 2.75, "r²SCAN": 2.67, "PBEsol": 2.52}, "parts_of_PBEsol's_shift_eV": {"initial_state": 3.39, "final_state": -0.87}, "change_eV": {"HSE06": 3.32, "r²SCAN": 3.26, "PBEsol": 3.07}, "parts_of_PBEsol's_change_eV": {"initial_state": 2.94, "final_state": 0.13}, "size_check_eV": -0.01}, {"atom": "C155", "which": "2.1 Å from the defect's centre", "place": "0.3 Å into the 4H-SiC from interface 1", "bonds_angstrom": {"O200": 1.521, "Si141": 1.891, "Si153": 1.927, "Si137": 1.933}, "iao_charge": -0.62, "C 1s shift, eV": {"HSE06": 2.82, "r²SCAN": 2.77, "PBEsol": 2.63}, "parts_of_PBEsol's_shift_eV": {"initial_state": 2.3, "final_state": 0.33}, "change_eV": {"HSE06": 1.23, "r²SCAN": 1.17, "PBEsol": 1.09}, "parts_of_PBEsol's_change_eV": {"initial_state": 1.08, "final_state": 0.01}, "size_check_eV": -0.01}], "near_atoms_angstrom": {"H266": [0.0, 0.0, 0.0], "O200": [0.43, -0.87, -0.23], "O249": [-0.13, 1.63, -0.06], "C155": [-0.08, -1.37, -1.58], "Si180": [2.25, -0.63, -0.09], "Si169": [1.31, 1.91, -0.81], "O230": [2.32, 0.99, 0.09], "Si173": [-1.62, 2.05, -0.62], "Si137": [-1.73, -0.68, -2.32], "Si141": [1.36, -0.72, -2.61], "C143": [1.35, 1.16, -2.48], "C138": [-1.74, 1.21, -2.3], "O231": [-2.59, 1.65, 0.6], "O211": [2.54, -1.34, 1.28], "O212": [1.25, 0.41, 2.86], "O235": [-1.22, 1.5, 2.92], "H161": [-3.33, -0.95, -0.48]}, "PBEsol's initial-state changes of the near atoms' lines, with no hole, eV": {"O200 1s": 2.94, "O249 1s": 1.43, "C155 1s": 1.08, "Si180 2p": 1.33, "Si169 2p": 0.94, "O230 1s": 1.08, "Si173 2p": 0.78, "Si137 2p": 0.65, "Si141 2p": 0.7, "C143 1s": 0.6, "C138 1s": 0.55, "O231 1s": 0.62, "O211 1s": 0.93, "O212 1s": 0.62, "O235 1s": 0.51}}, {"charge": "0", "net_spin_moment_mu_B": 1, "hirshfeld_spins_in_dft's_HSE06": {"C155": 0.56}, "place": "1.8 Å into the amorphous SiO₂ from interface 1", "new_bonds_angstrom": {"O200–H266": 0.96}, "broken_bonds_angstrom": {"C155–O200": 2.45}, "atoms_with_a_hole": [{"atom": "O200", "which": "bonded to the added H", "place": "1.7 Å into the amorphous SiO₂ from interface 1", "bonds_angstrom": {"H266": 0.963, "Si180": 1.642}, "bond_angles_degrees": [114], "iao_charge": -0.81, "O 1s shift, eV": {"HSE06": -0.39, "r²SCAN": -0.4, "PBEsol": -0.5}, "parts_of_PBEsol's_shift_eV": {"initial_state": 0.03, "final_state": -0.53}, "change_eV": {"HSE06": 0.17, "r²SCAN": 0.19, "PBEsol": 0.05}, "parts_of_PBEsol's_change_eV": {"initial_state": -0.43, "final_state": 0.48}, "size_check_eV": 0.01}, {"atom": "C155", "which": "2.6 Å from the defect's centre", "place": "0.5 Å into the 4H-SiC from interface 1", "bonds_angstrom": {"Si137": 1.829, "Si141": 1.835, "Si153": 1.843}, "bond_angles_degrees": [115, 115, 119], "iao_charge": -0.86, "size_check_eV": -0.02}], "near_atoms_angstrom": {"H266": [0.0, 0.0, 0.0], "O200": [0.57, -0.77, -0.08], "O249": [-0.32, 1.86, -0.52], "Si180": [2.14, -0.4, -0.41], "O230": [2.19, 1.25, -0.4], "C155": [-0.4, -1.27, -2.27], "Si169": [1.12, 2.1, -1.26], "O212": [1.22, 0.57, 2.42], "Si173": [-1.8, 2.23, -1.08], "O235": [-1.25, 1.68, 2.41], "O211": [2.93, -0.93, 0.87], "Si141": [1.12, -0.54, -2.98], "Si181": [-0.21, 0.67, 3.16], "O237": [-0.86, -0.81, 3.05], "O231": [-2.77, 1.88, 0.16], "C143": [1.14, 1.35, -2.94], "Si186": [2.56, -0.33, 2.33]}, "PBEsol's initial-state changes of the near atoms' lines, with no hole, eV": {"O200 1s": -0.43, "O249 1s": 0.47, "Si180 2p": -0.04, "O230 1s": 0.0, "C155 1s": -1.28, "Si169 2p": 0.06, "O212 1s": 0.09, "Si173 2p": 0.19, "O235 1s": 0.06, "O211 1s": -0.06, "Si141 2p": -0.04, "Si181 2p": 0.1, "O237 1s": 0.07, "O231 1s": 0.11, "C143 1s": -0.05, "Si186 2p": 0.1}}, {"charge": "−1", "net_spin_moment_mu_B": 0, "place": "1.2 Å into the amorphous SiO₂ from interface 1", "new_bonds_angstrom": {"O200–H266": 1.0}, "broken_bonds_angstrom": {"C155–O200": 2.62}, "atoms_with_a_hole": [{"atom": "O200", "which": "bonded to the added H", "place": "2.0 Å into the amorphous SiO₂ from interface 1", "bonds_angstrom": {"H266": 1.0, "Si180": 1.61}, "bond_angles_degrees": [112], "iao_charge": -0.87, "O 1s shift, eV": {"HSE06": -2.23, "r²SCAN": -2.21, "PBEsol": -2.19}, "parts_of_PBEsol's_shift_eV": {"initial_state": -1.66, "final_state": -0.53}, "change_eV": {"HSE06": -1.67, "r²SCAN": -1.62, "PBEsol": -1.64}, "parts_of_PBEsol's_change_eV": {"initial_state": -2.11, "final_state": 0.47}, "size_check_eV": 0.0}, {"atom": "C155", "which": "1.7 Å from the defect's centre", "place": "0.4 Å into the 4H-SiC from interface 1", "bonds_angstrom": {"Si137": 1.79, "Si153": 1.799, "Si141": 1.804}, "bond_angles_degrees": [113, 113, 117], "iao_charge": -1.22, "C 1s shift, eV": {"HSE06": -2.1, "r²SCAN": -2.04, "PBEsol": -1.91}, "parts_of_PBEsol's_shift_eV": {"initial_state": -1.98, "final_state": 0.07}, "change_eV": {"HSE06": -3.69, "r²SCAN": -3.64, "PBEsol": -3.44}, "parts_of_PBEsol's_change_eV": {"initial_state": -3.21, "final_state": -0.23}, "size_check_eV": -0.01}], "near_atoms_angstrom": {"H266": [0.0, 0.0, 0.0], "O200": [0.68, 0.07, 0.73], "C155": [-0.46, -0.26, -1.61], "Si180": [2.11, 0.55, 0.2], "Si153": [-0.4, -2.05, -1.45], "Si141": [1.02, 0.42, -2.38], "O257": [-0.21, -2.68, 0.06], "O249": [-0.37, 2.9, 0.04], "C156": [2.58, -0.15, -1.46], "Si137": [-1.97, 0.45, -2.26], "O230": [2.13, 2.21, 0.15], "Si169": [1.05, 3.06, -0.69], "O211": [3.05, 0.17, 1.44], "O250": [0.45, -2.22, 2.59], "C143": [1.08, 2.33, -2.38], "H161": [-3.57, 0.23, -0.42], "Si154": [2.63, -2.04, -1.44]}, "PBEsol's initial-state changes of the near atoms' lines, with no hole, eV": {"O200 1s": -2.11, "C155 1s": -3.21, "Si180 2p": -0.99, "Si153 2p": -0.85, "Si141 2p": -0.71, "O257 1s": -0.72, "O249 1s": -0.41, "C156 1s": -0.5, "Si137 2p": -0.91, "O230 1s": -0.78, "Si169 2p": -0.62, "O211 1s": -0.82, "O250 1s": -0.47, "C143 1s": -0.63, "Si154 2p": -0.44}}], "agreement_of_the_functionals_on_the_changes": {"margin": 0.1, "all methods": {"on_each_atom's_sign": {"agree": 4, "disagree": 0, "too_close_to_tell": 1}, "on_each_pair's_order": {"agree": 10, "disagree": 0}}, "r²SCAN against HSE06": {"on_each_atom's_sign": {"agree": 5, "disagree": 0}, "on_each_pair's_order": {"agree": 10, "disagree": 0}, "mean_difference": 0.0, "mean_absolute_difference_as_percent_of_the_mean_size": 2.4, "mean_absolute_difference_in_changes_between_atoms_as_percent_of_their_mean_size": 2.0}, "PBEsol against HSE06": {"on_each_atom's_sign": {"agree": 4, "disagree": 0, "too_close_to_tell": 1}, "on_each_pair's_order": {"agree": 10, "disagree": 0}, "mean_difference": -0.046, "mean_absolute_difference_as_percent_of_the_mean_size": 7.8, "mean_absolute_difference_in_changes_between_atoms_as_percent_of_their_mean_size": 6.9}}, "median minutes for one hole on 32 CPUs, with each functional starting from the last one's orbitals": {"PBEsol": 2.5, "r²SCAN": 3.2, "HSE06": 14.4}, "run_times": ["single points of the ground state in VASP, in PBEsol, then r²SCAN, then HSE06, 4 runs (265 to 266 atoms): 1,310 to 3,351 s each on 32 vCPUs (AMD EPYC, Intel Xeon).", "single points with a core hole in VASP, in PBEsol, then r²SCAN, then HSE06, 11 runs (265 to 266 atoms): 988 to 2,463 s each on 32 vCPUs (AMD EPYC, Intel Xeon).", "single points with a core hole in VASP, in PBEsol, then r²SCAN (266 atoms): 1,047 s on 32 vCPUs (AMD EPYC)."]}